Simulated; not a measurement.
{"formula": "Eu(NH3)2(BH4)2", "space_group": "Pbcn", "property": "refractive index and optical absorption", "method": {"name": "r²SCAN+rVV10 by independent particles, moved to HSE06's gap, without excitons, local fields, phonons or spin–orbit coupling", "program": "dft", "known_error": "We have no test on magnets, and in our tests on 54 other crystals with direct gaps over 1.2 eV, it missed the refractive index measured below the gap by 3% on average."}, "notes": ["The onsets share the error of HSE06's gap. In our tests on three rock-salt chalcogenides of divalent europium, HSE06's gap was 1 to 1.5 eV narrower than the measured one, and we have no test on its other compounds.", "The remaining notes are on the crystal's structure and ground state.", "r²SCAN can make the volume of a compound of divalent Eu 5% too small.", "r²SCAN puts europium's filled 4f states too high, so the real gap may be much wider than r²SCAN's.", "r²SCAN+rVV10 can choose the wrong magnetic order, or give one to a crystal that really has none."], "caution": "Some of these results are doubtful; see the notes after them.", "values": {"refractive_index_at_long_wavelengths": 1.61, "electronic_permittivity": 2.58, "refractive_index_at_589_nm": 1.64, "refractive_index_at_589_nm_by_polarisation": {"along a": 1.64, "along b": 1.66, "along c": 1.61}, "birefringence_at_long_wavelengths": 0.038, "birefringence_at_589_nm": 0.048, "abbe_number": 27, "onset_of_direct_absorption_at_1_per_μm_eV": 3.8, "onset_above_band_gap_eV": 0.36, "onset_of_direct_absorption_at_10_per_μm_eV": 4.05, "direct_absorption_at_589_nm_per_μm": 0, "efficiency_of_an_ideal_solar_cell_0.5_μm_thick_by_direct_absorption_percent": 0.6}, "structure": {"cell": {"a": 6.536, "b": 8.233, "c": 12.366}, "sites": [["N", "8d", 0.2555, 0.2432, 0.0823], ["H", "8d", 0.0941, 0.45, 0.3913], ["H", "8d", 0.1114, 0.0199, 0.394], ["H", "8d", 0.1052, 0.2955, 0.609], ["H", "8d", 0.1715, 0.3314, 0.8368], ["H", "8d", 0.2207, 0.1707, 0.0183], ["H", "8d", 0.2207, 0.1452, 0.5496], ["H", "8d", 0.2432, 0.0249, 0.7522], ["Eu", "4c", 0, 0.2409, 0.25], ["B", "8d", 0.2262, 0.4734, 0.8442]], "relaxed_in": "r²SCAN+rVV10", "starting_structure": "a guess, made by putting other elements into another crystal's structure, and relaxing or resizing it with learned potentials"}, "ground_state": {"method": "r²SCAN+rVV10", "program": "dft", "energy_above_hull_meV_per_atom": 0, "magnetic_order": "ferromagnetic", "kind_of_order_is_decided_in_this_method": false}, "notes_on_the_results": {"notes": ["Every transition is moved up by 2.12 eV, which makes the least direct gap 3.43 eV, as in HSE06. That is also its band gap.", "The transition across r²SCAN+rVV10's least direct gap, at Γ, is weak: its Kane energy 2|p|²/m is 0.03 eV, as a mean over polarisations (0.03 along a, 0.00 along b and 0.06 along c). That is summed over the 4 transitions within about 0.03 eV of the lowest. No transition at that point up to 3.0 eV higher has a mean Kane energy of 1 eV.", "Direct absorption that is under 1 per μm, but can still matter in a thick piece, begins at the least direct gap of 3.43 eV.", "Some polarisation reaches 1 per μm at 3.73 eV, and at 3.95 eV all of them do, a spread of 0.22 eV. By axis, it is first reached at 3.78 eV along a, 3.73 eV along b and 3.95 eV along c.", "Up to 10 eV, the mean ε₂, smoothed by 0.1 eV, has a peak of 1.3 at 4.3 eV.", "The shift exceeds the gap that it corrects, so the strength of the absorption near the edge is uncertain. Where that absorption is strong, the index is uncertain too, even at long wavelengths. In a magnet one shift for all transitions is crude, and those within an ion's own shell, which colour many such crystals, are missing. Local fields would lower the index and the absorption most for light polarised perpendicular to its layers. In our tests on four layered semiconductors, that index less the one within the layers was 0.2 to 0.6 too high, so a large birefringence may be half the real one, and a small one many times too small or of the wrong sign. r²SCAN+rVV10 misplaces the f levels of Eu, so the transitions from or to them are unreliable.", "The remaining notes are on the crystal's structure and ground state.", "The magnetic order is undecided, since the lowest states are too close to rank with confidence."]}, "run_times": {"this_property": ["HSE06 single point with band energies (76 atoms, 18 k-points, bands at 6 k-points, spin-polarised): 41 s on 32 vCPUs (AMD EPYC).", "r²SCAN+rVV10 single point with independent-particle optics (76 atoms, 72 k-points, 326 bands, k·p interpolation between the k-points, spin-polarised): 2.6 min on 16 vCPUs (Intel Xeon).", "r²SCAN+rVV10 single point with independent-particle optics (76 atoms, 72 k-points, 1 k-point for the optics, 137 empty bands, spin-polarised): 3.1 min on 16 vCPUs (Intel Xeon).", "Together these used 1.9 vCPU-hours."]}}